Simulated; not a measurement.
{"formula": "Ca2PdP2", "space_group": "C2/m", "property": "relaxed structure and formation energy", "method": {"name": "r²SCAN", "program": "dft", "known_error": "On compounds other than oxides and halides in our tests, it missed measured formation enthalpies by 0.06 eV per atom and volumes by 1.6% on average. Its competing phases and elements may have used any of our builds. Put on one zero, their energies agreed within 0.13 meV per atom in nine of ten, but about one magnetic run in fifty ended in another state."}, "notes": ["A learned potential took the relaxation's first steps, and DFT finished it. No distortion of lower symmetry was looked for, except any that an order of spins or orbitals brings, so the crystal may be unstable against one.", "The hull is built from a list of measured and predicted phases of these elements, in the same method. Most of those were relaxed by a learned potential and then loosely by DFT, which in a few left the potential's cell as it was.", "In our tests the cohesive energies of 22 transition metals missed by 0.4 eV per atom on average, and a compound carries its elements' errors in proportion.", "The states at the Fermi level are averaged over about 0.1 eV.", "A label such as Ca1 counts that element's sites, in the structure's order.", "The formation energy is relative to fcc Ca, fcc Pd (ferromagnetic in r²SCAN, unlike the real metal; the moments lower that metal by about 10 meV per Pd atom) and black P (measured enthalpies usually start from red P or else from white P, which lies higher).", "Our list of phases has no other structure of this formula, so none was compared."], "values": {"formation_energy_eV_per_atom": -1.131, "energy_above_hull_meV_per_atom": 62, "cohesive_energy_eV_per_atom": 4.14, "band_gap_eV": 0.0, "states_at_fermi_level_per_eV_per_atom": 0.21, "unenhanced_sommerfeld_coefficient_mJ_per_K2_per_mol_of_atoms": 0.51, "density_g_per_cm3": 4.04, "volume_Å3_per_atom": 20.44, "magnetic_order": "none", "dimensions_of_bonding": 3, "is_polar": false, "nearest_neighbours_Å": {"P–P": 2.26, "Pd–P": 2.42, "Ca–P": 2.87}, "neighbours": {"Ca1": "6 P at 2.87 to 3.02 Å and 2 Pd at 2.99 Å", "Ca2": "7 P at 2.97 to 3.26 Å and 4 Pd (1 at 3.00, 1 at 3.05 and 2 at 3.08 Å)", "Pd": "3 P (2 at 2.42 and 1 at 2.47 Å) and 6 Ca at 2.99 to 3.08 Å [PdP₃ trigonal plane]", "P1": "1 P at 2.26 Å, 2 Pd at 2.42 Å and 6 Ca at 2.87 to 3.14 Å", "P2": "1 P at 2.37 Å, 1 Pd at 2.47 Å (P–P–Pd 107°) and 7 Ca at 2.95 to 3.26 Å"}, "shortest_distances_of_other_pairs_Å": {"Ca–Ca": 3.45}, "lowest_mixture_of_other_formulas": [{"formula": "CaPdP", "space_group": "Pmc2_1", "share_of_atoms": 0.6, "formation_energy_eV_per_atom": -1.133, "structure_is_by_analogy": true}, {"formula": "CaP", "space_group": "P-62m", "share_of_atoms": 0.4, "formation_energy_eV_per_atom": -1.283, "structure_is_from": "the Materials Project"}], "energy_above_that_mixture_meV_per_atom": 62}, "structure": {"cell": {"a": 10.312, "b": 4.259, "c": 10.379, "beta": 116.26}, "sites": [["Ca", "4i", 0.097, 0, 0.4007], ["Ca", "4i", 0.2924, 0, 0.8578], ["Pd", "4i", 0.4394, 0, 0.186], ["P", "4i", 0.0301, 0, 0.9077], ["P", "4i", 0.3875, 0, 0.3964]], "relaxed_in": "r²SCAN", "before_relaxation": {"source": "a calculated one from the Alexandria database", "space_group": "C2/m", "cell": {"a": 10.378, "b": 4.273, "c": 10.415, "beta": 116.23}, "sites": [["Ca", "4i", 0.0984, 0, 0.4017], ["Ca", "4i", 0.2913, 0, 0.857], ["Pd", "4i", 0.4399, 0, 0.1863], ["P", "4i", 0.029, 0, 0.9072], ["P", "4i", 0.3877, 0, 0.3964]]}}, "notes_on_the_results": {"notes": ["Through its 6 P, Ca1 shares faces with 2 Ca, edges with 9 Ca and 2 Pd, and corners with 10 Ca (Ca–P–Ca 128 to 152°) and 3 Pd. Through its 7 P, Ca2 shares faces with 4 Ca, edges with 7 Ca and 4 Pd, and corners with 10 Ca and 4 Pd. Through its 3 P, Pd shares edges with 6 Ca, and corners with 7 Ca and 2 Pd (Pd–P–Pd 123°).", "No moments survive from a start with parallel spins.", "It has no gap, as the valence and conduction bands overlap, by at least 0.57 eV."]}, "run_times": {"relaxation_and_ground_state": ["The learned potential PET-MAD, first guess at the structure, which DFT may not use (10 atoms): 11 s on 4 vCPUs (AMD EPYC).", "r²SCAN single point, 2 runs (10 atoms): 14 s (192 k-points, light settings) and 16 s (64 k-points, spin-polarised) on 4 vCPUs (AMD EPYC).", "r²SCAN single point, 2 runs (10 atoms): 9 s (192 k-points, spin-polarised, light settings) and 13 s (480 k-points) on 16 vCPUs (AMD EPYC).", "r²SCAN relaxation (10 atoms, 240 k-points, 5 steps): 16 s on 16 vCPUs (AMD EPYC).", "r²SCAN single point with band energies, 2 runs (10 atoms, 240 k-points): 7 s (bands at 36 k-points) and 17 s (bands at 283 k-points) on 16 vCPUs (AMD EPYC).", "r²SCAN single point with band energies (10 atoms, 240 k-points, bands at 15 k-points): 20 s on 4 vCPUs (AMD EPYC).", "Together these used 21 vCPU-minutes."]}}